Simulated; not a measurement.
{"formula": "Cu2ZnO4", "space_group": "Pbcm", "property": "spin–orbit splittings at the band edges", "method": {"name": "r²SCAN with spin–orbit coupling", "program": "dft", "known_error": "In our tests on 11 semiconductors with no atom heavier than tellurium, r²SCAN's split-off energies were typically 5% under the measured ones (in Carrier and Wei, arXiv:cond-mat/0403409), while its gaps are usually too narrow, and its spin splittings have had only one test against measurement (Sakano et al., arXiv:1205.3005)."}, "notes": ["The bands, and so the gap, were made self-consistent with spin–orbit coupling, with no atom moved.", "The crystal has an inversion, which with time reversal keeps every level twofold, so no band's spins are split.", "Coordinates of k are in the reciprocal axes of the conventional cell.", "The remaining notes are on the crystal's structure and ground state.", "The gap of an oxide of Zn, Cd, In or tetravalent Sn in r²SCAN is often half the real one."], "values": {"r²SCAN_gap_without_the_coupling_eV": 0.32, "r²SCAN_gap_with_the_coupling_eV": 0.32, "valence_top_at": "near k = (0, 0.33, 0.08)", "conduction_bottom_at": "zone-boundary point k = (0.5, 0, 0)", "valence_spin_splitting_meV": 0, "valence_spin_splitting_coefficient_α_eV_Å": 0, "conduction_spin_splitting_meV": 0, "conduction_spin_splitting_coefficient_α_eV_Å": 0}, "structure": {"cell": {"a": 3.038, "b": 9.821, "c": 9.125}, "sites": [["Cu", "8e", 0.1563, 0.1152, 0.0691], ["Zn", "4d", 0.3636, 0.8482, 0.25], ["O", "4c", 0.5074, 0.25, 0], ["O", "4d", 0.1414, 0.2008, 0.25], ["O", "8e", 0.1344, 0.0436, 0.616]], "relaxed_in": "r²SCAN", "starting_structure": "a calculated one from the Materials Project"}, "ground_state": {"method": "r²SCAN", "program": "dft", "energy_above_hull_meV_per_atom": 68, "magnetic_order": "none"}, "notes_on_the_results": {"notes": ["Without the coupling, neither edge is a threefold level that lies clear of the other bands, so no split-off energy is given.", "The remaining notes are on the crystal's structure and ground state.", "The crystal lies 68 meV per atom above another structure of this formula, one from the Materials Project in space group Fd-3m."]}, "run_times": {"this_property": ["r²SCAN+SOC single point with band energies (28 atoms, 81 k-points, with a search for the band edges over many further k-points): 34 s on 16 vCPUs (AMD EPYC)."]}}